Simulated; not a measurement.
{"material": "amorphous Al₀.₉Ca₀.₁O₁.₄₅ on 4H-SiC", "family": "amorphous insulators on GaN and silicon carbide", "design": {"channel": "4H-SiC", "host": "Al", "guest": "Ca", "share": 0.1, "nitrogen": 0}, "what": "one cell of amorphous Al₀.₉Ca₀.₁O₁.₄₅", "formula": "Al46Ca5O74", "method": "Quenched from the melt with the learned potential PET-MAD, which also gave the vibrations, and relaxed with its cell in r²SCAN (our DFT code). The gap with vibrations is from one snapshot, so its difference from the gap at rest is noisy. A gap is at Γ. It passes over one filled level for every 20 anions, and up to as many empty ones that are spread over fewer than ten atoms. Our DFT code is version 0.2.0, and VASP is version 6.6.1, in our patched build r10. PET-MAD gives forces in two ways, as the gradient of its energy and by a quicker direct prediction, which needn't agree with it. This cell was quenched with the gradient, and the glasses in the method's own check against measurements with the direct forces. The optical permittivity is from r²SCAN in VASP.", "check_against_measurements": {"summary": "Barriers for holes were compared with 18 photoemission values from three groups, mostly of simple oxides on GaN. A change of insulator within one group's values was 0.63 eV off, against 1.03 eV for predicting no change, but among the metal oxides alone it was hardly better than predicting no change. Barriers for electrons failed the same check (1.6 eV off, no better than no change), and oxynitrides, the interface's own dipole and the other properties are unchecked.", "properties": {"barrier for holes": {"bar": "missed, with an error in a change of 0.63 eV, where 0.5 was allowed and predicting no change gives 1.03", "least_change_taken_as_resolved": "0.65 eV"}}, "failed": {"barrier for electrons": "an error in a change of 1.63 eV, against a bar of 0.50 and 1.60 for predicting no change"}}, "known_limit": "Against 12 measured cases on GaN and SiC, ten of this method's conduction edges were within about 0.8 eV, as often high as low. MgO's was about 3 eV too low, and that of an oxide of Al and Ti 1.5 eV too high. So a change in the barrier for electrons between insulators was no better than predicting none.", "caveats": ["By our own rule, a cell is partly crystallised if its cations' strongest Bragg peak is over half a perfect crystal's. Glassy ones have 0.15 to 0.4 of it, and some lie between.", "The hybrid's gaps of these glasses can miss those of real films by about 2 eV either way. Silica's is 9.9 eV against a measured 8.9 (Afanas'ev and Stesmans, 2000), and MgO's barriers on GaN are 2.3 eV for holes and 0.1 for electrons, against a measured 1.2 and 2.8 (Supardan and colleagues, 2019)."], "quench_ps": 14.4, "partly_crystallised": false, "density_g_cm3": 2.934, "optical_permittivity_zz": 2.699, "gap_ev": {"r2scan": 4.423, "hse06": 5.483, "dielectric_dependent_pbe0": 7.413, "dielectric_dependent_pbe0_with_vibrations": 7.189}, "cations": {"Al": {"anions_around": 4.326, "median_bond_angstrom": 1.788}, "Ca": {"anions_around": 6.0, "median_bond_angstrom": 2.383}}, "largest_force_left_ev_angstrom": 0.061, "structure_from_learned_potential": {"lattice_angstrom": [[11.421, 0.0, 0.0], [0.0, 11.421, 0.0], [0.0, 0.0, 11.421]], "sites_fractional": [["Al", 0.6326, 0.6817, 0.2846], ["O", 0.3066, 0.2226, 0.2035], ["O", 0.1311, 0.0996, 0.3524], ["O", 0.1429, 0.1341, 0.5946], ["Al", 0.0328, 0.0947, 0.9051], ["Al", 0.9111, 0.3684, 0.8917], ["O", 0.7396, 0.1639, 0.5627], ["Al", 0.4372, 0.8943, 0.6559], ["Al", 0.7996, 0.0552, 0.4722], ["Al", 0.8279, 0.1982, 0.7006], ["Al", 0.5886, 0.1372, 0.8934], ["O", 0.6983, 0.1226, 0.7736], ["O", 0.8122, 0.3418, 0.7782], ["O", 0.8678, 0.7376, 0.3083], ["O", 0.645, 0.9958, 0.9326], ["Al", 0.4855, 0.6784, 0.0788], ["Al", 0.3331, 0.7289, 0.8803], ["O", 0.3629, 0.6554, 0.4336], ["Al", 0.1708, 0.1581, 0.2065], ["Al", 0.9829, 0.6241, 0.5721], ["O", 0.7513, 0.9167, 0.5177], ["Al", 0.6677, 0.161, 0.2738], ["O", 0.4718, 0.4367, 0.3344], ["O", 0.3188, 0.7816, 0.6532], ["O", 0.1716, 0.0369, 0.1096], ["O", 0.1877, 0.1203, 0.854], ["O", 0.7466, 0.155, 0.1397], ["Ca", 0.9984, 0.8837, 0.3788], ["O", 0.5787, 0.8833, 0.7316], ["O", 0.0013, 0.4855, 0.923], ["Ca", 0.098, 0.4376, 0.2698], ["O", 0.5649, 0.0667, 0.3303], ["O", 0.4946, 0.6403, 0.2262], ["Al", 0.8578, 0.5842, 0.3223], ["O", 0.664, 0.56, 0.7666], ["O", 0.7099, 0.69, 0.1468], ["O", 0.3471, 0.5161, 0.6384], ["O", 0.0319, 0.3301, 0.4244], ["O", 0.9535, 0.0444, 0.5132], ["Al", 0.6153, 0.4076, 0.2856], ["Al", 0.6142, 0.7193, 0.7424], ["O", 0.0386, 0.9327, 0.9319], ["O", 0.702, 0.5539, 0.3414], ["Al", 0.8371, 0.8303, 0.6139], ["Al", 0.9248, 0.3949, 0.529], ["Al", 0.5366, 0.5342, 0.8559], ["Ca", 0.3402, 0.9202, 0.1106], ["Al", 0.6957, 0.2893, 0.0804], ["Al", 0.2191, 0.6609, 0.1318], ["Al", 0.8437, 0.0341, 0.1586], ["O", 0.3399, 0.6821, 0.0337], ["O", 0.176, 0.8915, 0.4752], ["O", 0.8456, 0.3245, 0.0249], ["O", 0.528, 0.7085, 0.6046], ["O", 0.6075, 0.2694, 0.9601], ["O", 0.9429, 0.0954, 0.0436], ["Al", 0.4996, 0.9367, 0.368], ["O", 0.1339, 0.6465, 0.6107], ["O", 0.4652, 0.411, 0.8198], ["Al", 0.6513, 0.8683, 0.0137], ["Al", 0.0768, 0.9171, 0.0869], ["O", 0.7045, 0.7732, 0.8934], ["O", 0.5606, 0.5619, 0.0067], ["O", 0.1231, 0.5682, 0.0615], ["O", 0.8421, 0.9133, 0.7448], ["Al", 0.7745, 0.4733, 0.6964], ["Al", 0.7015, 0.5543, 0.071], ["O", 0.601, 0.806, 0.3666], ["Al", 0.3905, 0.5656, 0.3187], ["Al", 0.849, 0.7907, 0.1648], ["O", 0.9222, 0.7252, 0.0417], ["O", 0.3154, 0.8822, 0.8966], ["O", 0.3575, 0.9398, 0.3083], ["O", 0.0635, 0.2664, 0.1768], ["Al", 0.6588, 0.2931, 0.5265], ["O", 0.9513, 0.1014, 0.7671], ["Al", 0.984, 0.8614, 0.8089], ["O", 0.2577, 0.564, 0.2434], ["Al", 0.2528, 0.0056, 0.4032], ["Al", 0.4196, 0.3751, 0.6805], ["O", 0.3542, 0.0188, 0.7002], ["Al", 0.0463, 0.1862, 0.477], ["Ca", 0.4118, 0.2859, 0.0403], ["O", 0.1682, 0.8041, 0.1387], ["O", 0.6954, 0.4306, 0.1535], ["Al", 0.2966, 0.1386, 0.6177], ["O", 0.1475, 0.4204, 0.7631], ["Al", 0.1975, 0.284, 0.8284], ["Al", 0.0339, 0.0436, 0.6499], ["O", 0.5017, 0.9191, 0.5209], ["Al", 0.1589, 0.4922, 0.9237], ["O", 0.7589, 0.4061, 0.5581], ["Al", 0.9647, 0.5692, 0.053], ["O", 0.4752, 0.6784, 0.8287], ["O", 0.9469, 0.5402, 0.4426], ["O", 0.9414, 0.2554, 0.6002], ["O", 0.2277, 0.6183, 0.8411], ["Al", 0.3904, 0.6546, 0.5767], ["O", 0.5187, 0.8264, 0.07], ["O", 0.9212, 0.5124, 0.6566], ["Al", 0.6238, 0.8123, 0.5245], ["O", 0.8082, 0.0692, 0.3205], ["O", 0.7571, 0.9083, 0.1169], ["O", 0.5675, 0.2678, 0.1927], ["O", 0.9569, 0.9179, 0.1867], ["Al", 0.3199, 0.0308, 0.8526], ["O", 0.8085, 0.5545, 0.9653], ["O", 0.5186, 0.3165, 0.5797], ["O", 0.9408, 0.7178, 0.8015], ["Al", 0.9682, 0.2441, 0.0655], ["O", 0.673, 0.2887, 0.3739], ["O", 0.3103, 0.2644, 0.7061], ["Al", 0.7, 0.9665, 0.7896], ["O", 0.3391, 0.1117, 0.476], ["Ca", 0.4313, 0.2349, 0.3486], ["O", 0.2446, 0.3645, 0.9537], ["O", 0.7282, 0.7292, 0.6262], ["Al", 0.169, 0.8056, 0.6012], ["O", 0.0858, 0.9033, 0.6978], ["Al", 0.2091, 0.545, 0.7042], ["Al", 0.8377, 0.695, 0.9092], ["O", 0.9606, 0.7736, 0.5474], ["O", 0.0279, 0.2585, 0.9142], ["O", 0.9293, 0.5268, 0.1974], ["O", 0.4341, 0.1129, 0.9153]]}, "structure_after_r2scan": {"lattice_angstrom": [[11.333, 0.154, 0.374], [0.154, 11.214, -0.135], [0.374, -0.135, 11.707]], "sites_fractional": [["Al", 0.6315, 0.6793, 0.2757], ["O", 0.2832, 0.2518, 0.2177], ["O", 0.1327, 0.095, 0.3518], ["O", 0.1409, 0.1269, 0.5935], ["Al", 0.0254, 0.0951, 0.8968], ["Al", 0.8922, 0.3888, 0.9024], ["O", 0.7373, 0.1661, 0.5657], ["Al", 0.4398, 0.8935, 0.657], ["Al", 0.8016, 0.0562, 0.4709], ["Al", 0.8233, 0.1956, 0.7033], ["Al", 0.5838, 0.1385, 0.8948], ["O", 0.6965, 0.1127, 0.7764], ["O", 0.8124, 0.343, 0.7825], ["O", 0.8682, 0.7357, 0.3019], ["O", 0.6378, 0.9983, 0.9399], ["Al", 0.4882, 0.6822, 0.081], ["Al", 0.3349, 0.7299, 0.8829], ["O", 0.3454, 0.6627, 0.4401], ["Al", 0.1611, 0.1616, 0.21], ["Al", 0.988, 0.6217, 0.5676], ["O", 0.7524, 0.9149, 0.5079], ["Al", 0.6712, 0.1664, 0.2846], ["O", 0.4658, 0.4469, 0.3449], ["O", 0.3223, 0.7827, 0.6503], ["O", 0.1766, 0.0436, 0.1072], ["O", 0.1822, 0.1187, 0.8523], ["O", 0.7468, 0.1566, 0.1474], ["Ca", 0.0121, 0.8742, 0.3662], ["O", 0.5788, 0.8715, 0.7317], ["O", 0.0016, 0.4851, 0.9484], ["Ca", 0.1159, 0.4236, 0.2691], ["O", 0.568, 0.0753, 0.347], ["O", 0.4915, 0.6444, 0.2251], ["Al", 0.8589, 0.5814, 0.3274], ["O", 0.6634, 0.5613, 0.757], ["O", 0.7112, 0.684, 0.1395], ["O", 0.3455, 0.5157, 0.641], ["O", 0.047, 0.3275, 0.4288], ["O", 0.9541, 0.0367, 0.512], ["Al", 0.6126, 0.4138, 0.2923], ["Al", 0.607, 0.7055, 0.7139], ["O", 0.0383, 0.9285, 0.9246], ["O", 0.7001, 0.5562, 0.3403], ["Al", 0.8375, 0.8324, 0.6004], ["Al", 0.9287, 0.3926, 0.5267], ["Al", 0.5373, 0.5329, 0.8523], ["Ca", 0.3441, 0.926, 0.1091], ["Al", 0.6836, 0.2859, 0.0892], ["Al", 0.2252, 0.6672, 0.1337], ["Al", 0.8467, 0.0364, 0.1634], ["O", 0.3466, 0.6859, 0.0321], ["O", 0.1814, 0.8878, 0.47], ["O", 0.8327, 0.3236, 0.0277], ["O", 0.5333, 0.6951, 0.5833], ["O", 0.5972, 0.2668, 0.9745], ["O", 0.9462, 0.0937, 0.0423], ["Al", 0.5028, 0.9424, 0.3731], ["O", 0.1358, 0.6448, 0.6107], ["O", 0.4685, 0.4082, 0.8145], ["Al", 0.6585, 0.8755, 0.0234], ["Al", 0.0789, 0.9267, 0.0771], ["O", 0.7308, 0.7912, 0.906], ["O", 0.56, 0.5649, 0.9984], ["O", 0.14, 0.5681, 0.0654], ["O", 0.845, 0.9047, 0.7345], ["Al", 0.7813, 0.4701, 0.6972], ["Al", 0.6992, 0.5483, 0.0579], ["O", 0.6053, 0.8078, 0.3585], ["Al", 0.3838, 0.5767, 0.3219], ["Al", 0.848, 0.7905, 0.1652], ["O", 0.9217, 0.7098, 0.0458], ["O", 0.3166, 0.8853, 0.9001], ["O", 0.3678, 0.9449, 0.3044], ["O", 0.0463, 0.2624, 0.1769], ["Al", 0.661, 0.2975, 0.5255], ["O", 0.947, 0.0993, 0.7656], ["Al", 0.985, 0.8557, 0.803], ["O", 0.2567, 0.5757, 0.246], ["Al", 0.2555, 0.0054, 0.4031], ["Al", 0.4161, 0.3738, 0.6827], ["O", 0.3562, 0.0217, 0.7027], ["Al", 0.0487, 0.1816, 0.4811], ["Ca", 0.3965, 0.2892, 0.0435], ["O", 0.1672, 0.8118, 0.1383], ["O", 0.6788, 0.4368, 0.1521], ["Al", 0.2934, 0.136, 0.6195], ["O", 0.1435, 0.4283, 0.7747], ["Al", 0.186, 0.2834, 0.8321], ["Al", 0.0289, 0.0355, 0.6448], ["O", 0.5046, 0.9159, 0.5219], ["Al", 0.1607, 0.4946, 0.9245], ["O", 0.7622, 0.4069, 0.5618], ["Al", 0.9859, 0.5695, 0.0763], ["O", 0.4742, 0.6754, 0.8169], ["O", 0.9449, 0.5392, 0.4427], ["O", 0.9388, 0.2505, 0.5963], ["O", 0.2272, 0.6242, 0.8453], ["Al", 0.3907, 0.6495, 0.5725], ["O", 0.5224, 0.8302, 0.075], ["O", 0.9286, 0.5078, 0.6521], ["Al", 0.6301, 0.8074, 0.5102], ["O", 0.8129, 0.0757, 0.323], ["O", 0.7552, 0.9124, 0.1276], ["O", 0.5642, 0.2686, 0.2093], ["O", 0.9577, 0.9168, 0.1816], ["Al", 0.318, 0.0335, 0.8535], ["O", 0.7955, 0.5394, 0.9363], ["O", 0.5154, 0.3175, 0.575], ["O", 0.9562, 0.7075, 0.8055], ["Al", 0.962, 0.2483, 0.0619], ["O", 0.6821, 0.3001, 0.3754], ["O", 0.3029, 0.2653, 0.7059], ["Al", 0.6996, 0.9479, 0.8011], ["O", 0.339, 0.1097, 0.4772], ["Ca", 0.4204, 0.2439, 0.3535], ["O", 0.2412, 0.3608, 0.9515], ["O", 0.7328, 0.7249, 0.6097], ["Al", 0.1776, 0.8019, 0.592], ["O", 0.0873, 0.8979, 0.6909], ["Al", 0.204, 0.5515, 0.7105], ["Al", 0.8495, 0.6853, 0.9121], ["O", 0.9666, 0.7713, 0.5358], ["O", 0.0204, 0.2625, 0.9109], ["O", 0.9393, 0.5154, 0.2073], ["O", 0.4266, 0.1178, 0.9161]]}, "run_times": ["r²SCAN and HSE06 on the channel's crystal in our DFT code (8 atoms): 8 s on 16 vCPUs (Intel Xeon).", "melt and quench of the insulator on the channel with PET-MAD, 10 runs (295 atoms): 1,305 to 1,521 s each on 16 vCPUs (AMD EPYC).", "r²SCAN relaxation of the stack in our DFT code, 10 runs (391 atoms): 175 to 639 s each on 16 vCPUs (AMD EPYC, Intel Xeon).", "melt, quench and vibrations of the glass with PET-MAD, on its energy's gradient, 6 runs (125 atoms): 2,494 to 4,776 s each on 4 vCPUs (AMD EPYC, Intel Xeon).", "r²SCAN relaxation of the glass in our DFT code, 6 runs (125 atoms): 129 to 292 s each on 16 vCPUs (AMD EPYC, Intel Xeon).", "levels of the glass in our DFT code, once with HSE06 and twice with dielectric-dependent PBE0, 6 runs (125 atoms): 138 to 217 s each on 16 vCPUs (AMD EPYC)."]}